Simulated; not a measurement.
{"material": "amorphous SiO₂/largely crystalline HfO₂ with an oxide layer of 50% Ce and 50% Gd", "family": "dipole layers between amorphous silica and largely crystalline hafnia", "design": {"dopant": "Ce", "codopant": "Gd", "share": 50}, "added_cations_1e14_per_cm2": {"Ce": 3.63, "Gd": 3.63}, "method": "Learned potentials made this structure. NEP89 quenched the two films, and PET-MAD relaxed them, and then, with every mass set to 25 u, melted the middle of the stack at 5000 K, held it at 3200 K for 4.5 ps, cooled it to 1400 K in 9 ps and then to 100 K, and relaxed it. r²SCAN in VASP at 420 eV (PAW, Γ point, dipole correction) then relaxed it for up to 12 steps, towards 0.12 eV/Å. Atoms tagged 0 stayed where the potentials put them, and those tagged 2 moved as one body. A threshold shift is the vacuum step of a blank, which is the same stack with a layer of HfO₂, less this stack's. The learned potential is poor for open 4f shells, so it melted Y in place of Gd, and only the DFT relaxation tells the two apart. There Gd is trivalent, with its 4f electrons held in the core, so their levels are left out of the gap. Our DFT code has no PAW file of Eu, Gd or Yb with 4f in the core, so VASP calculated these cells. The undoped ones are our DFT code's.", "check_against_measurements": "This method missed its check: for six elements, differences between mean shifts were 0.32 V off, where 0.25 was allowed and predicting no change gives 0.44. That supports a large change's direction, and not its size. The other quantities are unchecked. No measured shift was compared for Ce. Measured with Gd alone, in other stacks: about −0.35 V from a cap of unknown dose, though +0.11 V without the gate's silicon overlayer (Caraveo-Frescas et al., Applied Physics Letters, 2012).", "limits": "There is no silicon channel, gate metal or fixed charge, and the layer was put at the interface by hand. The potentials have no explicit long-range electrostatics. PET-MAD's energies favour large dipoles more than r²SCAN's do, so it probably exaggerates differences between layers. The slab's free faces can set its gap. The melt's height is fixed by an assumed volume for each oxide, which the added thickness mostly repeats.", "note": "This is one small glass. Its step scatters from glass to glass by 0.6 to 1.2 V, depending on the layer, so only the mean of many is a prediction. A state's shares are of its weight inside VASP's PAW spheres, and another division would give other shares.", "zero_of_the_shifts": "The blank only adds HfO₂ to HfO₂, which should shift nothing, yet its vacuum step lies 0.26 ± 0.05 V from that of the stack with no layer, for an unknown cause. So the zero of these shifts is unsure by about that much, and those from the blank were mostly more negative than the measured ones.", "threshold_shift_of_all_cells_V": {"mean": -0.372, "standard_error": 0.061, "cells": 125, "mean_from_the_stack_with_no_layer": -0.116}, "r2SCAN": {"vacuum_step_hafnia_less_silica_eV": -1.132, "slab_gap_eV": 1.117, "highest_filled_state_shares": {"O": 0.98, "Si": 0.01, "Hf": 0.0, "Ce": 0.0, "Gd": 0.01}, "lowest_empty_state_shares": {"O": 0.02, "Si": 0.0, "Hf": 0.0, "Ce": 0.98, "Gd": 0.0}, "threshold_shift_V": -0.257, "largest_force_left_eV_per_angstrom": 0.188, "dopants": {"Ce": {"effective_coordination_number": 5.41, "oxygen_bond_angstrom": 2.243, "share_of_its_oxygens_on_Si": 0.32, "share_of_its_oxygens_on_Hf": 0.53}, "Gd": {"effective_coordination_number": 5.26, "oxygen_bond_angstrom": 2.304, "share_of_its_oxygens_on_Si": 0.55, "share_of_its_oxygens_on_Hf": 0.4}}, "Si_O_Si_bridges": 40, "oxygens_on_one_Si": 15, "O_O_bonds": 0}, "structure_from_the_learned_potentials": {"cell_angstrom": [10.5, 10.5, 29.0], "elements": "O O O Si O O Si Si O O O O O O Si O O Si Si O O O Si O O Si Si Si Si O O O Si Si O O O O O O O O O Si O Si O O O O O O Si Si Si O Si O Si O Si O O Si O Si Si O O O O O O O Hf O O O Hf O O O Hf O O O O Hf Hf Hf O Hf Hf Hf O Hf Hf O Hf O Hf Hf O O O Hf Hf O O O O O Hf O O O Hf O O O Hf Hf O Hf O Hf Hf O O O O O O O O O Hf O O O O O O O O Ce O O Ce Gd O O O Ce O Gd Ce O O O O O Gd Gd O O", "tags": "0010101110110011100001100000111101010111100011001100110001111111000011002121222112111212221121211121112122122111121222122221211111122211222212121111111111111111111111", "positions_angstrom": [[1.993, 1.491, 8.714], [4.124, 2.274, 7.317], [0.01, 6.592, 14.38], [9.264, 4.665, 5.793], [8.95, 9.318, 10.246], [5.684, 2.677, 5.286], [4.197, 9.544, 9.198], [3.523, 3.487, 11.152], [7.439, 9.748, 12.289], [8.797, 4.752, 7.348], [10.026, 10.119, 12.758], [0.904, 5.745, 9.624], [2.145, 7.383, 7.777], [10.11, 0.345, 8.47], [6.407, 4.445, 10.829], [9.146, 7.711, 12.309], [3.605, 3.379, 9.551], [0.971, 0.713, 7.707], [4.201, 2.12, 5.711], [4.209, 0.537, 5.349], [8.827, 8.846, 5.803], [2.066, 2.039, 14.226], [8.67, 10.425, 9.092], [0.707, 1.694, 6.424], [6.186, 9.282, 5.782], [2.077, 8.446, 6.545], [9.853, 7.606, 6.112], [4.667, 9.713, 6.17], [6.133, 9.29, 13.093], [4.703, 9.734, 12.555], [7.314, 3.212, 11.409], [6.66, 4.511, 9.206], [0.854, 7.152, 8.742], [8.559, 2.453, 10.669], [7.365, 2.613, 7.417], [4.891, 4.306, 11.378], [4.688, 10.034, 7.759], [6.102, 10.097, 14.548], [2.106, 6.602, 12.0], [1.104, 8.288, 9.881], [5.886, 4.889, 16.332], [10.065, 7.369, 7.739], [2.804, 2.816, 5.138], [7.881, 3.848, 8.334], [4.433, 8.129, 9.803], [6.824, 9.683, 15.97], [1.689, 9.894, 7.149], [1.978, 3.761, 7.415], [9.853, 2.185, 11.571], [5.483, 5.359, 13.843], [3.549, 8.567, 5.869], [7.71, 10.076, 7.806], [4.999, 4.361, 15.051], [1.194, 5.523, 11.243], [2.926, 2.761, 8.284], [8.186, 3.61, 5.12], [1.425, 3.113, 6.03], [8.101, 5.9, 13.816], [8.948, 9.259, 11.884], [3.797, 1.365, 16.251], [6.636, 6.182, 13.096], [6.476, 2.945, 18.078], [6.046, 8.398, 16.612], [9.584, 6.376, 13.111], [9.304, 6.249, 5.376], [7.235, 2.443, 5.794], [7.643, 9.903, 6.195], [7.726, 0.898, 5.504], [8.989, 3.391, 9.42], [8.729, 1.387, 15.114], [0.268, 4.088, 5.46], [0.856, 7.983, 5.561], [8.286, 4.734, 23.828], [9.387, 8.199, 20.224], [1.742, 2.981, 23.452], [9.155, 2.63, 18.161], [8.284, 1.234, 23.823], [0.271, 9.982, 22.066], [9.657, 8.231, 22.353], [4.139, 1.304, 20.058], [9.398, 9.972, 18.189], [0.269, 2.983, 22.064], [5.279, 8.075, 18.501], [7.971, 1.118, 9.944], [9.324, 4.806, 20.089], [2.994, 9.989, 21.868], [4.066, 6.442, 18.208], [1.743, 9.982, 23.454], [1.743, 6.48, 23.447], [6.994, 6.482, 23.456], [1.383, 2.84, 18.171], [2.701, 3.004, 19.787], [4.409, 8.234, 22.35], [2.81, 9.972, 19.764], [3.037, 8.234, 23.82], [8.16, 9.983, 19.795], [8.054, 6.505, 19.759], [4.332, 9.897, 18.312], [6.99, 2.981, 23.452], [9.199, 6.813, 18.043], [7.859, 2.81, 19.727], [2.127, 2.656, 16.159], [0.594, 1.233, 23.88], [6.636, 6.42, 18.244], [3.037, 4.731, 23.818], [9.657, 1.232, 22.352], [0.238, 1.122, 18.486], [5.846, 8.236, 23.88], [5.519, 2.981, 22.062], [4.129, 8.182, 20.236], [9.368, 1.215, 20.246], [3.407, 4.471, 15.354], [5.084, 1.328, 18.122], [2.995, 6.484, 21.864], [1.638, 8.165, 19.866], [5.521, 6.484, 22.066], [4.404, 1.231, 22.352], [0.596, 4.735, 23.878], [0.942, 4.386, 16.166], [8.245, 9.982, 21.869], [6.992, 9.982, 23.452], [9.655, 4.732, 22.353], [8.287, 8.232, 23.826], [5.397, 4.723, 18.482], [0.596, 8.229, 23.879], [2.668, 6.413, 19.728], [0.294, 8.292, 18.256], [0.664, 8.39, 16.27], [1.48, 10.01, 18.262], [1.612, 1.224, 20.056], [6.844, 4.63, 19.929], [8.243, 6.482, 21.87], [0.271, 6.481, 22.058], [5.845, 4.732, 23.877], [6.816, 1.012, 19.608], [6.245, 7.71, 13.398], [4.408, 4.732, 22.348], [5.843, 1.231, 23.879], [2.99, 2.978, 21.865], [3.036, 1.234, 23.828], [4.138, 4.731, 20.203], [8.241, 2.986, 21.868], [0.652, 1.222, 16.411], [5.523, 9.983, 22.06], [10.246, 5.352, 12.031], [10.44, 4.655, 18.091], [6.625, 0.513, 16.886], [5.534, 2.855, 14.666], [4.076, 1.074, 13.988], [7.765, 6.614, 16.28], [8.267, 9.002, 15.65], [2.014, 4.073, 11.442], [1.375, 6.467, 17.934], [7.743, 2.746, 16.074], [3.545, 2.117, 12.002], [10.152, 10.098, 15.18], [1.201, 1.33, 12.165], [3.312, 10.422, 10.125], [8.679, 4.652, 16.495], [6.867, 8.421, 19.692], [1.577, 4.725, 19.893], [6.846, 5.841, 11.537], [1.668, 6.333, 15.649], [2.738, 8.565, 11.347], [2.206, 10.262, 12.915], [3.952, 3.142, 18.142]]}, "structure_after_r2SCAN": {"cell_angstrom": [10.5, 10.5, 29.0], "elements": "O O O Si O O Si Si O O O O O O Si O O Si Si O O O Si O O Si Si Si Si O O O Si Si O O O O O O O O O Si O Si O O O O O O Si Si Si O Si O Si O Si O O Si O Si Si O O O O O O O Hf O O O Hf O O O Hf O O O O Hf Hf Hf O Hf Hf Hf O Hf Hf O Hf O Hf Hf O O O Hf Hf O O O O O Hf O O O Hf O O O Hf Hf O Hf O Hf Hf O O O O O O O O O Hf O O O O O O O O Ce O O Ce Gd O O O Ce O Gd Ce O O O O O Gd Gd O O", "tags": "0010101110110011100001100000111101010111100011001100110001111111000011002121222112111212221121211121112122122111121222122221211111122211222212121111111111111111111111", "positions_angstrom": [[1.993, 1.491, 8.714], [4.124, 2.274, 7.317], [-0.279, 6.332, 14.394], [9.264, 4.665, 5.793], [8.933, 9.161, 10.095], [5.684, 2.677, 5.286], [4.167, 9.499, 9.171], [3.473, 3.444, 11.115], [7.54, 9.633, 12.196], [8.797, 4.752, 7.348], [10.151, 9.944, 12.495], [0.907, 5.748, 9.639], [2.145, 7.383, 7.777], [10.11, 0.345, 8.47], [6.349, 4.356, 10.755], [9.144, 7.564, 12.212], [3.575, 3.454, 9.517], [0.971, 0.713, 7.707], [4.201, 2.12, 5.711], [4.209, 0.537, 5.349], [8.827, 8.846, 5.803], [1.923, 1.89, 13.958], [8.677, 10.386, 9.068], [0.707, 1.694, 6.424], [6.186, 9.282, 5.782], [2.077, 8.446, 6.545], [9.853, 7.606, 6.112], [4.667, 9.713, 6.17], [6.169, 9.211, 12.882], [4.81, 9.747, 12.262], [7.277, 3.16, 11.375], [6.605, 4.452, 9.148], [0.854, 7.152, 8.742], [8.565, 2.416, 10.684], [7.365, 2.613, 7.417], [4.864, 4.203, 11.378], [4.688, 10.034, 7.759], [6.09, 9.923, 14.37], [1.915, 6.534, 12.152], [1.084, 8.265, 9.905], [5.943, 4.548, 16.103], [10.065, 7.369, 7.739], [2.804, 2.816, 5.138], [7.881, 3.848, 8.334], [4.439, 8.078, 9.753], [6.864, 9.39, 15.73], [1.689, 9.894, 7.149], [1.978, 3.761, 7.415], [9.833, 2.165, 11.63], [5.358, 5.287, 13.731], [3.549, 8.567, 5.869], [7.71, 10.076, 7.806], [5.036, 4.099, 14.823], [1.115, 5.452, 11.253], [2.926, 2.761, 8.284], [8.186, 3.61, 5.12], [1.425, 3.113, 6.03], [7.937, 5.749, 13.625], [9.003, 9.095, 11.719], [3.813, 1.101, 15.883], [6.482, 6.099, 12.93], [6.558, 2.615, 17.827], [6.085, 8.08, 16.323], [9.447, 6.199, 13.016], [9.304, 6.249, 5.376], [7.235, 2.443, 5.794], [7.643, 9.903, 6.195], [7.726, 0.898, 5.504], [8.971, 3.369, 9.432], [8.736, 1.038, 14.853], [0.268, 4.088, 5.46], [0.856, 7.983, 5.561], [8.336, 4.377, 23.51], [9.449, 7.874, 19.922], [1.792, 2.624, 23.134], [9.227, 2.297, 17.874], [8.334, 0.878, 23.506], [0.32, 9.625, 21.749], [9.707, 7.874, 22.035], [4.218, 0.943, 19.81], [9.473, 9.638, 17.886], [0.318, 2.626, 21.747], [5.338, 7.73, 18.199], [8.022, 1.048, 9.989], [9.37, 4.449, 19.79], [3.043, 9.632, 21.551], [4.143, 6.096, 17.915], [1.792, 9.625, 23.136], [1.793, 6.124, 23.13], [7.043, 6.125, 23.138], [1.452, 2.521, 17.882], [2.768, 2.67, 19.489], [4.458, 7.877, 22.033], [2.876, 9.624, 19.465], [3.087, 7.877, 23.502], [8.234, 9.644, 19.488], [8.11, 6.168, 19.462], [4.395, 9.573, 18.023], [7.039, 2.624, 23.135], [9.282, 6.48, 17.788], [7.947, 2.495, 19.432], [2.141, 2.411, 15.897], [0.644, 0.876, 23.562], [6.692, 6.09, 17.981], [3.087, 4.374, 23.501], [9.706, 0.875, 22.035], [0.307, 0.794, 18.203], [5.895, 7.879, 23.563], [5.568, 2.624, 21.745], [4.199, 7.831, 19.923], [9.436, 0.863, 19.938], [3.45, 4.06, 15.132], [5.218, 0.973, 17.964], [3.045, 6.127, 21.547], [1.713, 7.822, 19.587], [5.571, 6.127, 21.748], [4.454, 0.874, 22.035], [0.646, 4.378, 23.56], [0.974, 4.102, 15.874], [8.294, 9.625, 21.552], [7.042, 9.625, 23.135], [9.704, 4.376, 22.035], [8.337, 7.875, 23.508], [5.471, 4.383, 18.204], [0.646, 7.872, 23.561], [2.74, 6.072, 19.419], [0.373, 7.961, 18.006], [0.75, 8.09, 16.023], [1.534, 9.671, 17.996], [1.699, 0.894, 19.742], [6.913, 4.301, 19.64], [8.293, 6.125, 21.552], [0.321, 6.124, 21.741], [5.894, 4.375, 23.56], [6.886, 0.685, 19.344], [6.102, 7.629, 13.153], [4.458, 4.375, 22.031], [5.892, 0.874, 23.561], [3.04, 2.621, 21.548], [3.085, 0.877, 23.51], [4.2, 4.385, 19.898], [8.29, 2.629, 21.551], [0.704, 0.918, 16.157], [5.573, 9.626, 21.742], [10.142, 5.182, 11.957], [10.499, 4.339, 17.817], [6.707, 0.169, 16.71], [5.635, 2.655, 14.328], [4.122, 0.911, 13.767], [7.894, 6.339, 15.999], [8.292, 8.72, 15.341], [1.99, 4.05, 11.434], [1.445, 6.159, 17.649], [7.8, 2.451, 15.808], [3.477, 2.013, 11.842], [10.249, 9.817, 14.925], [1.205, 1.177, 12.027], [3.199, 10.326, 10.062], [8.739, 4.316, 16.248], [6.943, 8.11, 19.348], [1.653, 4.385, 19.584], [6.744, 5.796, 11.378], [1.666, 6.099, 15.326], [2.751, 8.447, 11.348], [2.288, 10.089, 12.904], [4.05, 2.752, 17.883]]}, "run_times": ["melt and quench of 2 cells with the learned potential PET-MAD, 64 runs (166 atoms): 2,301 to 6,951 s each on 4 vCPUs (AMD EPYC, Intel Xeon).", "r²SCAN relaxation in VASP, 128 runs (166 atoms): 1,410 to 22,341 s each on 16 vCPUs (AMD EPYC, Intel Xeon).", "HSE06 single point in VASP, 4 runs (166 atoms): 1,555 to 2,785 s each on 16 vCPUs (AMD EPYC, Intel Xeon)."]}